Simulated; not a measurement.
{"material": "amorphous SiO₂/largely crystalline HfO₂ with an oxide layer of 75% Pb and 25% Ce", "family": "dipole layers between amorphous silica and largely crystalline hafnia", "design": {"dopant": "Pb", "codopant": "Ce", "share": 25}, "added_cations_1e14_per_cm2": {"Ce": 1.81, "Pb": 5.44}, "method": "Learned potentials made this structure. NEP89 quenched the two films, and PET-MAD relaxed them, and then, with every mass set to 25 u, melted the middle of the stack at 5000 K, held it at 3200 K for 4.5 ps, cooled it to 1400 K in 9 ps and then to 100 K, and relaxed it. r²SCAN at 500 eV (PAW, Γ point, dipole correction) then relaxed it for up to 12 steps, towards 0.12 eV/Å. Atoms tagged 0 stayed where the potentials put them, and those tagged 2 moved as one body. The undoped stacks' and crystalline oxides' values were calculated beforehand in the DFT code, with the same PAW files. A threshold shift is the vacuum step of a blank, which is the same stack with a layer of HfO₂, less this stack's.", "check_against_measurements": "This method missed its check: for six elements, differences between mean shifts were 0.32 V off, where 0.25 was allowed and predicting no change gives 0.44. That supports a large change's direction, and not its size. The other quantities are unchecked. No measured shift was compared for Ce. No measured shift was compared for Pb.", "limits": "There is no silicon channel, gate metal or fixed charge, and the layer was put at the interface by hand. The potentials have no explicit long-range electrostatics. PET-MAD's energies favour large dipoles more than r²SCAN's do, so it probably exaggerates differences between layers. The slab's free faces can set its gap. The melt's height is fixed by an assumed volume for each oxide, which the added thickness mostly repeats.", "note": "This is one small glass. Its step scatters from glass to glass by 0.6 to 1.2 V, depending on the layer, so only the mean of many is a prediction. A state's shares are as the DFT code divides it among the atoms, and another division would give other shares.", "zero_of_the_shifts": "The blank only adds HfO₂ to HfO₂, which should shift nothing, yet its vacuum step lies 0.26 ± 0.05 V from that of the stack with no layer, for an unknown cause. So the zero of these shifts is unsure by about that much, and those from the blank were mostly more negative than the measured ones.", "threshold_shift_of_all_cells_V": {"mean": -0.707, "standard_error": 0.065, "cells": 122, "mean_from_the_stack_with_no_layer": -0.448}, "r2SCAN": {"vacuum_step_hafnia_less_silica_eV": -0.383, "slab_gap_eV": 1.406, "highest_filled_state_shares": {"Si": 0.0, "O": 0.69, "Hf": 0.04, "Ce": 0.01, "Pb": 0.25}, "lowest_empty_state_shares": {"Si": 0.0, "O": 0.06, "Hf": 0.01, "Ce": 0.93, "Pb": 0.0}, "threshold_shift_V": -1.31, "largest_force_left_eV_per_angstrom": 0.061, "dopants": {"Ce": {"effective_coordination_number": 5.59, "oxygen_bond_angstrom": 2.28, "share_of_its_oxygens_on_Si": 0.0, "share_of_its_oxygens_on_Hf": 1.0}, "Pb": {"effective_coordination_number": 3.06, "oxygen_bond_angstrom": 2.28, "share_of_its_oxygens_on_Si": 0.38, "share_of_its_oxygens_on_Hf": 0.88}}, "Si_O_Si_bridges": 41, "oxygens_on_one_Si": 14, "O_O_bonds": 0}, "structure_from_the_learned_potentials": {"cell_angstrom": [10.5, 10.5, 30.0], "elements": "Si O O O O O Si O O O O O Si Si O Si O O O Si O O O Si O Si Si Si O O Si Si O Si Si Si O O O Si Si O Si O O Si O O O O O Si O Si O O O O Si O Si O Si O O O O O O O O O O O O O O O Hf Hf O O O O O Hf Hf Hf Hf O O O O O O O Hf O Hf Hf O Hf O Hf Hf O O O O O Hf O O O O O O Hf O O O Hf O O Hf Hf O Hf O O Hf O Hf Hf O Hf O O O O O O Hf Hf O O O Ce Pb Ce O O O O O O Pb Pb Pb O Pb Pb", "tags": "110111110011111110000100100001110110001000001000001010101010001011100111111222121221212111212211212222212221112112122112121111122212212211122211111111111111111111", "positions_angstrom": [[10.158, 3.438, 11.323], [2.742, 7.512, 13.152], [5.498, 1.942, 7.982], [6.474, 0.46, 16.766], [0.03, 4.852, 10.545], [3.497, 8.245, 9.692], [2.576, 6.93, 9.554], [0.261, 3.006, 15.375], [8.62, 5.064, 6.882], [3.021, 6.167, 8.188], [2.546, 3.912, 19.349], [3.979, 5.998, 15.712], [4.808, 8.601, 10.553], [3.667, 0.657, 14.064], [2.67, 9.857, 14.202], [3.812, 4.836, 14.597], [8.954, 6.64, 12.026], [2.45, 4.68, 5.979], [6.457, 4.384, 8.211], [3.416, 8.642, 6.443], [3.221, 0.674, 7.622], [8.25, 5.858, 9.466], [1.993, 8.897, 7.239], [6.089, 3.212, 7.159], [10.392, 5.379, 14.171], [8.752, 9.887, 7.504], [2.376, 6.126, 6.673], [6.188, 8.374, 7.994], [5.011, 3.895, 6.156], [3.68, 1.592, 10.071], [3.65, 6.575, 12.214], [3.26, 0.536, 11.246], [9.232, 0.253, 6.204], [9.01, 5.507, 10.884], [0.714, 3.995, 14.182], [0.744, 7.982, 7.765], [3.233, 3.182, 7.974], [9.786, 8.64, 7.676], [1.051, 7.535, 9.325], [7.53, 5.58, 7.998], [8.826, 3.444, 6.783], [0.48, 1.343, 7.822], [0.002, 1.269, 6.262], [3.533, 9.895, 5.412], [2.775, 6.09, 10.918], [3.462, 3.5, 6.375], [7.404, 2.807, 6.312], [4.726, 8.61, 7.376], [8.807, 0.345, 8.823], [3.287, 2.171, 5.468], [4.964, 3.718, 14.764], [3.953, 1.818, 8.523], [5.265, 0.425, 14.185], [2.821, 0.724, 6.015], [1.158, 5.542, 20.61], [9.991, 2.781, 5.855], [3.296, 1.355, 12.646], [9.069, 2.975, 8.325], [1.898, 8.416, 14.206], [6.768, 6.92, 7.576], [9.789, 1.638, 8.882], [0.836, 6.633, 6.835], [2.487, 5.545, 19.648], [7.237, 9.408, 7.33], [4.555, 10.0, 11.297], [10.228, 2.048, 10.408], [0.459, 3.222, 12.707], [3.229, 7.18, 5.762], [1.272, 0.677, 5.501], [4.944, 7.416, 11.655], [8.581, 3.978, 11.526], [6.108, 8.605, 9.594], [4.885, 0.422, 19.339], [6.034, 2.534, 20.216], [2.684, 1.397, 18.342], [10.138, 5.336, 24.538], [2.081, 5.342, 24.578], [7.649, 3.593, 22.77], [4.195, 2.461, 19.19], [0.933, 0.086, 24.158], [10.086, 9.859, 18.014], [10.175, 3.585, 22.581], [2.082, 8.835, 24.578], [2.252, 6.472, 18.323], [4.883, 5.348, 24.519], [3.579, 7.545, 16.966], [3.513, 8.84, 23.043], [5.974, 9.517, 18.112], [5.546, 1.982, 15.853], [6.259, 9.007, 20.414], [4.884, 1.847, 24.521], [4.751, 7.811, 18.605], [10.175, 7.087, 22.582], [4.924, 7.092, 22.561], [3.089, 1.89, 20.953], [9.764, 6.766, 18.576], [8.766, 5.343, 23.066], [8.842, 5.476, 21.014], [8.766, 1.843, 23.065], [0.933, 7.088, 24.16], [7.651, 7.095, 22.77], [6.174, 0.096, 24.153], [4.883, 8.845, 24.517], [9.259, 7.054, 14.267], [0.935, 3.587, 24.16], [2.395, 0.088, 22.76], [4.923, 3.591, 22.565], [7.66, 0.113, 19.12], [4.906, 8.866, 16.34], [3.808, 5.816, 20.562], [6.176, 3.594, 24.153], [6.831, 6.17, 19.313], [0.66, 1.11, 20.251], [7.323, 5.345, 24.582], [8.44, 1.566, 20.968], [2.398, 3.591, 22.763], [10.138, 8.844, 24.537], [1.067, 3.059, 20.624], [1.868, 7.862, 15.721], [2.085, 1.837, 24.577], [7.43, 8.353, 17.406], [6.176, 7.095, 24.15], [9.743, 7.643, 16.195], [8.098, 4.433, 17.767], [5.431, 7.217, 20.372], [8.099, 6.464, 17.445], [7.828, 6.058, 15.404], [3.514, 1.84, 23.046], [7.326, 1.847, 24.588], [7.647, 0.097, 22.771], [0.612, 8.155, 17.708], [7.323, 8.846, 24.583], [3.514, 5.342, 23.045], [6.521, 0.571, 20.724], [2.395, 7.09, 22.758], [8.765, 8.846, 23.064], [8.98, 8.74, 20.961], [0.798, 8.589, 19.854], [3.583, 8.753, 20.96], [4.922, 0.093, 22.564], [10.143, 1.837, 24.534], [10.174, 0.084, 22.578], [10.172, 7.017, 20.542], [9.547, 10.386, 19.949], [7.375, 2.695, 15.258], [3.43, 1.56, 15.388], [5.051, 2.914, 17.498], [7.898, 3.896, 19.902], [9.008, 2.637, 16.787], [2.585, 10.199, 19.906], [0.383, 8.493, 13.608], [9.991, 3.412, 19.561], [2.401, 9.159, 17.805], [4.258, 5.407, 13.097], [8.012, 8.668, 14.15], [1.879, 10.264, 11.061], [5.779, 8.635, 14.21], [8.557, 9.915, 16.04], [10.49, 9.28, 11.462], [2.308, 4.29, 14.387], [1.577, 1.002, 16.534], [7.029, 4.403, 13.899]]}, "structure_after_r2SCAN": {"cell_angstrom": [10.5, 10.5, 30.0], "elements": "Si O O O O O Si O O O O O Si Si O Si O O O Si O O O Si O Si Si Si O O Si Si O Si Si Si O O O Si Si O Si O O Si O O O O O Si O Si O O O O Si O Si O Si O O O O O O O O O O O O O O O Hf Hf O O O O O Hf Hf Hf Hf O O O O O O O Hf O Hf Hf O Hf O Hf Hf O O O O O Hf O O O O O O Hf O O O Hf O O Hf Hf O Hf O O Hf O Hf Hf O Hf O O O O O O Hf Hf O O O Ce Pb Ce O O O O O O Pb Pb Pb O Pb Pb", "tags": "110111110011111110000100100001110110001000001000001010101010001011100111111222121221212111212211212222212221112112122112121111122212212211122211111111111111111111", "positions_angstrom": [[10.27, 3.394, 11.245], [2.884, 7.324, 13.09], [5.498, 1.942, 7.982], [6.641, 0.17, 16.574], [0.123, 4.789, 10.42], [3.481, 8.198, 9.69], [2.553, 6.894, 9.553], [0.327, 2.847, 15.202], [8.62, 5.064, 6.882], [3.021, 6.167, 8.188], [2.774, 3.56, 19.134], [4.174, 5.76, 15.51], [4.808, 8.516, 10.537], [3.776, 0.459, 13.986], [2.77, 9.664, 14.122], [3.957, 4.581, 14.427], [9.091, 6.587, 11.916], [2.45, 4.68, 5.979], [6.457, 4.384, 8.211], [3.416, 8.642, 6.443], [3.221, 0.674, 7.622], [8.292, 5.836, 9.431], [1.993, 8.897, 7.239], [6.089, 3.212, 7.159], [10.588, 5.252, 13.983], [8.752, 9.887, 7.504], [2.376, 6.126, 6.673], [6.188, 8.374, 7.994], [5.011, 3.895, 6.156], [3.712, 1.533, 10.065], [3.73, 6.382, 12.114], [3.264, 0.456, 11.219], [9.232, 0.253, 6.204], [9.116, 5.448, 10.79], [0.852, 3.844, 14.062], [0.744, 7.982, 7.765], [3.233, 3.182, 7.974], [9.786, 8.64, 7.676], [1.036, 7.514, 9.322], [7.53, 5.58, 7.998], [8.826, 3.444, 6.783], [0.48, 1.343, 7.822], [0.002, 1.269, 6.262], [3.533, 9.895, 5.412], [2.774, 5.978, 10.854], [3.462, 3.5, 6.375], [7.404, 2.807, 6.312], [4.726, 8.61, 7.376], [8.807, 0.345, 8.823], [3.287, 2.171, 5.468], [5.083, 3.444, 14.588], [3.953, 1.818, 8.523], [5.373, 0.206, 14.016], [2.821, 0.724, 6.015], [1.393, 5.191, 20.41], [9.991, 2.781, 5.855], [3.318, 1.236, 12.637], [9.069, 2.975, 8.325], [2.011, 8.221, 14.106], [6.768, 6.92, 7.576], [9.789, 1.638, 8.882], [0.836, 6.633, 6.835], [2.712, 5.189, 19.441], [7.237, 9.408, 7.33], [4.542, 9.898, 11.295], [10.284, 1.993, 10.378], [0.616, 3.116, 12.572], [3.229, 7.18, 5.762], [1.272, 0.677, 5.501], [4.998, 7.247, 11.531], [8.703, 3.935, 11.451], [6.112, 8.596, 9.587], [5.125, 0.091, 19.164], [6.308, 2.169, 20.029], [2.962, 1.053, 18.175], [10.402, 4.947, 24.325], [2.345, 4.952, 24.364], [7.913, 3.204, 22.556], [4.455, 2.123, 19.034], [1.197, -0.303, 23.945], [10.321, 9.552, 17.822], [10.44, 3.196, 22.367], [2.346, 8.446, 24.364], [2.466, 6.149, 18.142], [5.147, 4.958, 24.306], [3.764, 7.262, 16.797], [3.778, 8.451, 22.829], [6.171, 9.198, 17.923], [5.729, 1.728, 15.711], [6.48, 8.648, 20.192], [5.148, 1.458, 24.307], [4.968, 7.474, 18.395], [10.439, 6.698, 22.368], [5.188, 6.703, 22.347], [3.331, 1.537, 20.752], [9.973, 6.434, 18.37], [9.03, 4.954, 22.852], [9.075, 5.104, 20.796], [9.03, 1.454, 22.852], [1.198, 6.699, 23.946], [7.915, 6.706, 22.556], [6.438, -0.294, 23.939], [5.147, 8.456, 24.303], [9.371, 6.851, 14.112], [1.199, 3.198, 23.946], [2.659, -0.302, 22.546], [5.187, 3.202, 22.351], [7.891, -0.254, 18.919], [5.054, 8.608, 16.158], [4.053, 5.437, 20.334], [6.44, 3.205, 23.939], [7.05, 5.823, 19.088], [0.908, 0.756, 20.049], [7.587, 4.956, 24.369], [8.706, 1.181, 20.754], [2.662, 3.202, 22.549], [10.402, 8.454, 24.324], [1.31, 2.699, 20.424], [1.997, 7.599, 15.591], [2.349, 1.448, 24.364], [7.617, 8.05, 17.196], [6.44, 6.706, 23.936], [9.904, 7.37, 16.019], [8.357, 4.127, 17.548], [5.645, 6.873, 20.167], [8.286, 6.156, 17.262], [7.964, 5.81, 15.205], [3.779, 1.451, 22.832], [7.59, 1.458, 24.374], [7.912, -0.292, 22.557], [0.796, 7.83, 17.509], [7.587, 8.457, 24.37], [3.778, 4.953, 22.832], [6.779, 0.194, 20.537], [2.659, 6.701, 22.544], [9.03, 8.457, 22.85], [9.193, 8.362, 20.753], [0.993, 8.268, 19.666], [3.834, 8.352, 20.752], [5.186, -0.296, 22.35], [10.407, 1.448, 24.32], [10.438, -0.306, 22.365], [10.394, 6.656, 20.332], [9.795, 10.019, 19.762], [7.525, 2.442, 15.065], [3.6, 1.321, 15.341], [5.324, 2.675, 17.368], [8.149, 3.525, 19.669], [9.19, 2.318, 16.574], [2.819, 9.84, 19.732], [0.504, 8.333, 13.503], [10.25, 3.049, 19.334], [2.595, 8.861, 17.633], [4.341, 5.153, 12.908], [8.138, 8.486, 14.006], [1.875, 10.211, 10.994], [5.91, 8.43, 14.053], [8.739, 9.671, 15.902], [10.478, 9.247, 11.465], [2.443, 4.06, 14.308], [1.754, 0.698, 16.464], [7.134, 4.17, 13.738]]}, "run_times": ["melt and quench of 2 cells with the learned potential PET-MAD, 64 runs (162 atoms): 2,190 to 7,304 s each on 4 vCPUs (AMD EPYC, Intel Xeon).", "r²SCAN relaxation, 128 runs (162 atoms): 320 to 14,587 s each on 16 vCPUs (AMD EPYC, Intel Xeon).", "HSE06 single point, 3 runs (162 atoms): 591 to 923 s each on 16 vCPUs (AMD EPYC)."]}